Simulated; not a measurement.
{"formula": "Ba3MnUS6", "space_group": "R-3c", "property": "dielectric response", "method": {"name": "r²SCAN+rVV10 finite displacements for the vibrations and the Born charges, by forces and Berry phases, and PBEsol+U (U = 3.9 eV on Mn and 4 eV on uranium) perturbation theory for the electronic permittivity, at 0 K, in its magnetic order and averaged over that order's domains", "program": "dft", "known_error": "In our tests on magnetic insulators, nearly all with a U, PBEsol's electronic permittivity on its own structures was typically 17% above the measured one (17 crystals, whose mean errors ran from 5 to 40%), and in CrN, where it stood in as it does here, both permittivities were about 35% above those of one measured film."}, "notes": ["The indices and the reflectance, at normal incidence, hold well below the gap and above the vibrations, and the polarisability is by Clausius and Mossotti's relation. A single permittivity is a mean over directions, and the single index and the reflectance follow from the mean electronic permittivity. The principal indices are listed lowest first, and the birefringence is their spread.", "Tensors have x along a and y in the plane of a and b, and a Born tensor is that of the atom at its site's listed position, with a row for each direction of the field.", "The listed frequencies are harmonic, at Γ and transverse, with each degenerate set given once. Stability away from Γ wasn't calculated.", "The values leave out spin–orbit coupling.", "The remaining notes are on the crystal's structure and ground state.", "A partly filled 5f shell has several states in r²SCAN, and a calculation can end in one that is up to 0.1 eV per atom above the lowest, with another gap and another ranking of the magnetic orders.", "The ground state's moments on uranium are the spins alone, without the orbital moments that spin–orbit coupling brings. The real moments on uranium, and their order, may be quite different, or they may vanish.", "r²SCAN puts the filled 5f levels of uranium too high and the empty ones too low, so the real gap may be much wider than r²SCAN's.", "With spin–orbit coupling a gap in r²SCAN+rVV10 is usually too narrow, so it needn't be nearer the real one than the gap without.", "r²SCAN+rVV10 can choose the wrong magnetic order, or give one to a crystal that really has none."], "caution": "Some of these results are doubtful; see the notes after them.", "structure": {"cell": {"a": 12.041, "c": 13.624}, "sites": [["Ba", "18e", 0.3802, 0, 0.25], ["Mn", "6b", 0, 0, 0], ["U", "6a", 0, 0, 0.25], ["S", "36f", 0.0258, 0.1805, 0.3825]], "relaxed_in": "r²SCAN+rVV10", "starting_structure": "a calculated one from the Materials Project"}, "values": {"static_permittivity": 16.5, "electronic_permittivity": 6.49, "ionic_permittivity": 10.0, "refractive_index": 2.55, "principal_refractive_indices": [2.457, 2.457, 2.718], "birefringence": 0.261, "reflectance_below_the_gap": 0.19, "electronic_polarisability_Å3_per_formula_unit": 44.0, "static_permittivity_tensor": [[14.0, 0, 0], [0, 14.0, 0], [0, 0, 21.6]], "electronic_permittivity_tensor": [[6.04, 0, 0], [0, 6.04, 0], [0, 0, 7.39]], "born_charges_e": [{"site": "Ba", "mean": 2.82, "tensor": [[2.85, 0, 0], [0, 3.19, 0.41], [0, 0.08, 2.43]]}, {"site": "Mn", "mean": 2.36, "tensor": [[1.64, 0.02, 0], [-0.02, 1.64, 0], [0, 0, 3.81]]}, {"site": "U", "mean": 4.71, "tensor": [[3.48, 0, 0], [0, 3.48, 0], [0, 0, 7.18]]}, {"site": "S", "mean": -2.59, "tensor": [[-2.06, 0.55, 0.24], [0.35, -2.66, -0.48], [0.22, -0.61, -3.05]]}], "infrared_active_frequencies_cm-1": [79, 82, 88, 91, 93, 116, 127, 137, 159, 169, 171, 173, 211, 234, 244, 265, 265], "permittivity_that_each_adds": [0.02, 0.04, 0.07, 0.0, 0.51, 0.08, 1.6, 0.22, 0.04, 0.34, 1.59, 3.99, 0.01, 0.63, 0.64, 0.09, 0.17], "other_optical_frequencies_cm-1": [62, 73, 75, 79, 79, 88, 98, 116, 120, 141, 145, 146, 163, 168, 178, 190, 215, 239, 241, 243, 261, 266, 272, 318, 319], "highest_polar_longitudinal_frequency_cm-1": 302}, "ground_state": {"method": "r²SCAN+rVV10", "program": "dft", "energy_above_hull_meV_per_atom": 0, "magnetic_order": "antiferromagnetic", "kind_of_order_is_decided_in_this_method": false}, "notes_on_the_results": {"notes": ["Perturbation theory here doesn't take r²SCAN with spin, so the electronic permittivity is PBEsol+U's, on the same structure. HSE06 gave no electronic permittivity. One of its runs stopped before its end. So PBEsol stood in for HSE06, with a U of 3.9 eV on Mn and 4 eV on uranium. In our tests PBEsol+U's value was 8 to 34% above HSE06's in seven magnets, and 81% in one with a narrow gap, so it doesn't compare well with another crystal's in HSE06.", "Of the 10.0 that the ions add to the mean permittivity, 3.99 comes from the vibration at 173 cm⁻¹ (kinetic energy 79% S and 11% U), 1.60 from that at 127 cm⁻¹ (45% Mn, 39% Ba and 16% S) and 1.59 from that at 171 cm⁻¹ (76% S and 17% Mn). The lowest vibration that adds 0.1 or more is at 93 cm⁻¹ (52% U, 23% Ba and 22% Mn), and adds 0.51. The polar vibrations' mean frequency, weighted by what each adds and taken over inverse squares, is 156 cm⁻¹.", "The lowest optical vibration's kinetic energy is 62% U, 27% Ba and 11% S, and the highest one's 100% S.", "With so narrow a gap the electronic permittivity can be far off.", "Whether it has a gap depends on its magnetic state, since it is a metal in at least one other that was tried.", "The structure's symmetry forbids piezoelectricity.", "A comparison in PBEsol, with a U of 3.9 eV on Mn and 4 eV on uranium, without dispersion forces, on the crystal relaxed again, gave no result. The electrons, or their response, did not reach self-consistency. That relaxation, and any run in PBEsol with phonons or Berry phases, count in this record's times, but not in its values.", "The remaining notes are on the crystal's structure and ground state.", "The magnetic order is undecided, since the states that were compared may fill their orbitals differently.", "The ground state's band edges weren't searched for again with spin–orbit coupling, so its gap with that may be too wide."]}, "run_times": {"this_property": ["r²SCAN+rVV10 finite-difference Γ-point phonons with their ground state (44 atoms, 45 k-points, spin-polarised): 11 h on 16 vCPUs (Intel Xeon).", "r²SCAN+rVV10 single point with Berry-phase polarisation, 34 runs (44 atoms, 60 k-points, spin-polarised): 10 to 51 min each on 16 vCPUs, summing to 20 h.", "HSE06 single point (44 atoms, 12 k-points, spin-polarised): 81 min on 16 vCPUs (AMD EPYC).", "HSE06 DFPT permittivity and Born charges with their ground state, unfinished (44 atoms, 12 k-points, spin-polarised): 12 h on 32 vCPUs (AMD EPYC).", "PBEsol+U single point, 4 runs (44 atoms, spin-polarised): from 24 s (12 k-points) to 97 s (45 k-points) on 16 vCPUs, summing to 4.1 min.", "PBEsol+U search for the lowest filling of the orbitals (44 atoms, 4 k-points, spin-polarised, light settings): 2.6 min on 4 vCPUs (AMD EPYC).", "PBEsol+U single point with band energies, 4 runs (44 atoms, spin-polarised): from 92 s (40 k-points, bands at 25 k-points) to 7.0 min (45 k-points, bands at 64 k-points) on 16 vCPUs, summing to 15 min.", "PBEsol+U DFPT permittivity and Born charges with their ground state (44 atoms, 16 k-points, 128-point k-mesh for the field's response in a reduced basis, spin-polarised): 23 min on 32 vCPUs (Intel Xeon).", "PBEsol+U relaxation (44 atoms, 12 k-points, spin-polarised, 5 steps): 2.5 min on 16 vCPUs (AMD EPYC).", "PBEsol+U DFPT Γ-point phonons, permittivity and Born charges with their ground state, with its SCF unconverged (44 atoms, 16 k-points, spin-polarised): 4.2 h on 32 vCPUs (Intel Xeon).", "PBEsol+U DFPT Γ-point phonons, permittivity and Born charges with their ground state, with its SCF unconverged (44 atoms, 16 k-points, spin-polarised): 4.9 h on 16 vCPUs (Intel Xeon).", "Together these used 1128 vCPU-hours."]}}